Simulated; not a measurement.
{"formula": "Mg2CdZn2Te5", "space_group": "I-4m2", "property": "spin–orbit splittings at the band edges", "method": {"name": "r²SCAN with spin–orbit coupling", "program": "dft", "known_error": "In our tests on 11 semiconductors with no atom heavier than tellurium, r²SCAN's split-off energies were typically 5% under the measured ones (in Carrier and Wei, arXiv:cond-mat/0403409), while its gaps are usually too narrow, and its spin splittings have had only one test against measurement (Sakano et al., arXiv:1205.3005)."}, "notes": ["The bands, and so the gap, were made self-consistent with spin–orbit coupling, with no atom moved.", "The remaining notes are on the crystal's structure and ground state.", "The gap in r²SCAN+rVV10 is typically 20 to 30% too narrow, by our tests.", "With spin–orbit coupling a gap in r²SCAN+rVV10 is usually too narrow, so it needn't be nearer the real one than the gap without."], "structure": {"cell": {"a": 4.445, "c": 31.855}, "sites": [["Mg", "4e", 0, 0, 0.1979], ["Cd", "2a", 0, 0, 0], ["Zn", "4e", 0, 0, 0.4005], ["Te", "2c", 0, 0.5, 0.25], ["Te", "4f", 0, 0.5, 0.0538], ["Te", "4f", 0, 0.5, 0.6457]], "relaxed_in": "r²SCAN+rVV10", "starting_structure": "a calculated one, made by putting other elements into a structure from the Materials Project or the Crystallography Open Database and relaxing it with the learned potential PET-OMat"}, "values": {"r²SCAN_gap_without_the_coupling_eV": 1.94, "r²SCAN_gap_with_the_coupling_eV": 1.69, "valence_top_at": "Γ", "conduction_bottom_at": "Γ", "valence_spin_splitting_meV": 0, "valence_spin_splitting_coefficient_α_eV_Å": "under 0.05", "conduction_spin_splitting_meV": 0, "conduction_spin_splitting_coefficient_α_eV_Å": 0.09}, "ground_state": {"method": "r²SCAN+rVV10", "program": "dft", "energy_above_hull_meV_per_atom": 15, "magnetic_order": "none"}, "notes_on_the_results": {"notes": ["Without the coupling, the valence edge at Γ has three levels within 109 meV. With it, the second pair of levels there lies 67 meV lower than the first, and the third 671 meV lower. The closest fit to one threefold level has a split-off energy of 631 meV. That doesn't count as a value, since without the coupling another level lies 619 meV lower, and the coupling here may be strong enough to mingle the two.", "Without the coupling, the conduction edge isn't a threefold level that lies clear of the other bands, so it gets no split-off energy.", "Spins at the valence edge: the band's two branches lie within 1 meV of each other. Near Γ they have no splitting that is linear in k, or one with a coefficient under 0.05 eV Å.", "Spins at the conduction edge: the band's two branches lie within 1 meV of each other. Near Γ they part by 2αk, with a linear coefficient α of 0.09 eV Å across [0 0 1] and next to nothing along it. The spins turn the opposite way to k as k goes round the point, in Dresselhaus's pattern. Their component along any one axis makes up at most 50% of their squared length, with each direction of k weighted by its splitting squared."]}, "run_times": {"this_property": ["r²SCAN single point, 2 runs (10 atoms): 5 s (25 k-points) and 16 s (144 k-points) on 4 vCPUs (AMD EPYC).", "r²SCAN single point with band energies, 4 runs (10 atoms, 25 k-points): from 13 s (bands at 4 k-points) to 23 s (bands at 49 k-points) on 4 vCPUs, summing to 64 s.", "r²SCAN+SOC single point with band energies (10 atoms, 25 k-points, with a search for the band edges): 3.1 min on 16 vCPUs (Intel Xeon).", "Together these used 56 vCPU-minutes."]}}